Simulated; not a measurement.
{"formula": "KAg3S2", "space_group": "Fd-3m", "property": "orbital make-up of the electronic states", "method": {"name": "r²SCAN, with Löwdin's projections of the states", "program": "our DFT code", "known_error": "In our tests on 61 crystals, our DFT code and VASP agreed within 0.05 eV on a centre and 1 point on a share nine times in ten, but another choice of orbitals often changes a share by 10 to 60% of itself, and typically moves a centre by 0.1 eV, or by 0.3 for an early metal's d and 0.7 for a metal's p."}, "notes": ["Our DFT code projects the states on free atoms' orbitals, made orthogonal by Löwdin's method, and our own script averages over energy, so counts and shares are approximate.", "A shell's centre is the mean energy of the middle 80% of its filled states, over all its element's atoms, and its marks are the means around their 10% and 90% points. Its count includes its share of the bonds, so a formally empty shell has one too.", "Energies are from the valence-band top, and states are counted down to −12 eV, or −17 for K 3p and S 3p. A shell may have gaps between its marks, so its centre is a mean and needn't be a level. Weight in a distant band can pull a mark far out, and the centre too.", "The shares of the highest filled and the lowest empty state are means over any states that are degenerate with them. Those within 0.3 eV can differ, since a flatter band nearby can outweigh that state.", "The remaining notes are on the crystal's structure and ground state.", "r²SCAN puts Cu's and Ag's filled d levels too high, so such a compound's gap is typically 0.6 to 1.1 eV too narrow, and can close."], "caution": "Some of these results are doubtful; see the notes after them.", "structure": {"origin_choice": 2, "cell": {"a": 13.109}, "sites": [["K", "16c", 0, 0, 0], ["Ag", "48f", 0.4634, 0.125, 0.125], ["S", "32e", 0.2448, 0.2448, 0.2448]], "relaxed_in": "r²SCAN", "starting_structure": "a calculated one from the Materials Project"}, "values": {"filled_shells": {"K 3p": {"electrons_per_atom": 6.0, "centre_eV": -13.21, "lower_mark_eV": -13.4, "upper_mark_eV": -12.7}, "Ag 4d": {"electrons_per_atom": 9.8, "centre_eV": -3.53, "lower_mark_eV": -4.7, "upper_mark_eV": -2.0}, "S 3p": {"electrons_per_atom": 5.0, "centre_eV": -2.33, "lower_mark_eV": -4.9, "upper_mark_eV": -0.6}}, "shares_within_0.3_eV_of_the_valence_band_top_percent": {"S 3p": 58, "Ag 4d": 30, "the rest": 12}, "shares_within_0.3_eV_of_the_conduction_band_bottom_percent": {"S 3p": 13, "Ag 4d": 11, "the rest": 76}, "shares_of_the_highest_filled_state_percent": {"S 3p": 62, "Ag 4d": 30, "the rest": 8}, "shares_of_the_lowest_empty_state_percent": {"Ag 4d": 11, "S 3p": 7, "the rest": 82}}, "ground_state": {"method": "r²SCAN", "program": "our DFT code", "energy_above_hull_meV_per_atom": 17, "magnetic_order": "none"}, "notes_on_the_results": {"notes": ["The highest energy at which K 3p holds most of the states is −13.09 eV, and the next band begins 0.25 eV above that.", "The rest of the states lies in shells that aren't named, such as most elements' outer s, or in no orbital, as between the atoms. At the conduction-band bottom it is so large that the named shells are a poor description. Most metals' empty p shells aren't projected on, so their neighbours' counts and shares take in part of that weight."]}, "run_times": {"this_property": ["Our DFT code, r²SCAN single point with density of states (24 atoms, 4×4×4 k-mesh, 8×8×8 k-mesh for the density of states): 26 s on 16 vCPUs (AMD EPYC)."]}}